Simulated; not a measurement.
{"formula": "BaSrCaWO6", "space_group": "P222", "property": "electric field gradients and quadrupole couplings", "method": {"name": "r²SCAN", "program": "dft", "known_error": "In our tests on 74 crystals, 83 quadrupole couplings of various elements lay typically 10% from the measured ones, and within 25% four times in five, though small ones can be far off."}, "notes": ["The gradients are for atoms at rest. Vzz is the tensor's principal value of largest size. A coupling is the size of eQVzz/h, for the isotope's tabulated quadrupole moment Q (Stone, IAEA, INDC(NDS)-0833, 2021). A site's number counts its element's sites in the structure's order.", "Spin–orbit coupling is left out, which can move the gradients at and beside W. In our tests it moved some heavy elements' by next to nothing, and Bi's in Bi₂Se₃ by over half.", "We haven't compared a gradient at W with measurement, so the known error doesn't cover it.", "The remaining notes are on the crystal's structure and ground state.", "In a wide-gap oxide of Ti, V, Nb, Ta, Mo or W, the gap in r²SCAN is typically 0 to 15% below the measured edge of absorption, by our tests."], "caution": "Some of these results are doubtful; see the notes after them.", "structure": {"cell": {"a": 8.331, "b": 8.328, "c": 8.294}, "sites": [["Ba", "1a", 0, 0, 0], ["Ba", "1b", 0.5, 0, 0], ["Ba", "1d", 0, 0, 0.5], ["Ba", "1h", 0.5, 0.5, 0.5], ["Sr", "1c", 0, 0.5, 0], ["Sr", "1e", 0.5, 0.5, 0], ["Sr", "1f", 0.5, 0, 0.5], ["Sr", "1g", 0, 0.5, 0.5], ["Ca", "4u", 0.251, 0.2507, 0.7497], ["W", "4u", 0.2494, 0.2548, 0.2514], ["O", "4u", 0.0211, 0.2415, 0.281], ["O", "4u", 0.232, 0.4806, 0.2888], ["O", "4u", 0.2179, 0.284, 0.0224], ["O", "4u", 0.2598, 0.0242, 0.2227], ["O", "4u", 0.2882, 0.2193, 0.4773], ["O", "4u", 0.4772, 0.2755, 0.215]], "relaxed_in": "r²SCAN", "starting_structure": "a calculated one from the Materials Project"}, "values": {"sites": {"Ba1": {"Vzz_1e21_V_per_m2": -4.94, "asymmetry": 0.32, "isotope": "137Ba", "quadrupole_coupling_size_MHz": 28.2, "highest_NQR_line_MHz": 14.3}, "Ba2": {"Vzz_1e21_V_per_m2": 7.14, "asymmetry": 0.35, "isotope": "137Ba", "quadrupole_coupling_size_MHz": 40.7, "highest_NQR_line_MHz": 20.8}, "Ba3": {"Vzz_1e21_V_per_m2": 10.3, "asymmetry": 0.8, "isotope": "137Ba", "quadrupole_coupling_size_MHz": 59.0, "highest_NQR_line_MHz": 32.5}, "Ba4": {"Vzz_1e21_V_per_m2": -5.2, "asymmetry": 0.04, "isotope": "137Ba", "quadrupole_coupling_size_MHz": 29.7, "highest_NQR_line_MHz": 14.8}, "Sr1": {"Vzz_1e21_V_per_m2": 10.9, "asymmetry": 0.06, "isotope": "87Sr", "quadrupole_coupling_size_MHz": 80.2, "highest_NQR_line_MHz": 13.4}, "Sr2": {"Vzz_1e21_V_per_m2": 8.8, "asymmetry": 0.52, "isotope": "87Sr", "quadrupole_coupling_size_MHz": 64.9, "highest_NQR_line_MHz": 10.6}, "Sr3": {"Vzz_1e21_V_per_m2": 12.7, "asymmetry": 0.03, "isotope": "87Sr", "quadrupole_coupling_size_MHz": 93.8, "highest_NQR_line_MHz": 15.6}, "Sr4": {"Vzz_1e21_V_per_m2": 6.6, "asymmetry": 0.31, "isotope": "87Sr", "quadrupole_coupling_size_MHz": 48.7, "highest_NQR_line_MHz": 8.05}, "Ca": {"Vzz_1e21_V_per_m2": 0.198, "asymmetry": 0.96, "isotope": "43Ca", "quadrupole_coupling_size_MHz": 0.195, "highest_NQR_line_MHz": 0.038}, "W": {"Vzz_1e21_V_per_m2": 1.36, "asymmetry": 0.99}, "O1": {"Vzz_1e21_V_per_m2": 0.77, "asymmetry": 0.77, "Vzz_axis": "at 68° to its shortest bond (to W)", "isotope": "17O", "quadrupole_coupling_size_MHz": 0.477, "highest_NQR_line_MHz": 0.131}, "O2": {"Vzz_1e21_V_per_m2": 0.62, "asymmetry": 0.94, "Vzz_axis": "at 87° to its shortest bond (to W)", "isotope": "17O", "quadrupole_coupling_size_MHz": 0.383, "highest_NQR_line_MHz": 0.102}, "O3": {"Vzz_1e21_V_per_m2": -1.01, "asymmetry": 0.62, "Vzz_axis": "at 71° to its shortest bond (to W)", "isotope": "17O", "quadrupole_coupling_size_MHz": 0.623, "highest_NQR_line_MHz": 0.176}, "O4": {"Vzz_1e21_V_per_m2": -0.7, "asymmetry": 0.83, "Vzz_axis": "at 75° to its shortest bond (to W)", "isotope": "17O", "quadrupole_coupling_size_MHz": 0.436, "highest_NQR_line_MHz": 0.118}, "O5": {"Vzz_1e21_V_per_m2": -1.05, "asymmetry": 0.24, "Vzz_axis": "at 83° to its shortest bond (to W)", "isotope": "17O", "quadrupole_coupling_size_MHz": 0.651, "highest_NQR_line_MHz": 0.193}, "O6": {"Vzz_1e21_V_per_m2": -0.85, "asymmetry": 0.78, "Vzz_axis": "at 83° to its shortest bond (to W)", "isotope": "17O", "quadrupole_coupling_size_MHz": 0.528, "highest_NQR_line_MHz": 0.145}}}, "ground_state": {"method": "r²SCAN", "program": "dft", "energy_above_hull_meV_per_atom": 16, "magnetic_order": "none"}, "notes_on_the_results": {"notes": ["By Löwdin's projections, O3's p orbital along the axis of Vzz holds 1.68 electrons, and the two across it 1.65 each on average; O5's p orbital along the axis of Vzz holds 1.67 electrons, and the two across it 1.64 each on average; O6's p orbital along the axis of Vzz holds 1.67 electrons, and the two across it 1.65 each on average. These counts move charge from anions to cations, so they compare only between sites with like neighbours, and to about 0.03 electron. In our tests an imbalance of under 0.2 electron followed the gradient poorly.", "Where the asymmetry is near 1, Vzz's sign and axis say little."]}, "run_times": {"this_property": ["r²SCAN single point with electric field gradients (40 atoms, 96 k-points): 20 s on 16 vCPUs (AMD EPYC).", "r²SCAN single point (40 atoms, 96 k-points): 30 s on 16 vCPUs (AMD EPYC).", "Together these used 13 vCPU-minutes."]}}